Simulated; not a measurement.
{"formula": "Mg4RhBi", "space_group": "C2/c", "property": "relaxed structure and formation energy", "method": {"name": "r²SCAN", "program": "dft", "known_error": "On alloys and other crystals with few anions or none in our tests, it missed measured formation enthalpies by 0.05 eV per atom and volumes by 1.5% on average. Its competing phases and elements may have used any of our builds. Put on one zero, their energies agreed within 0.13 meV per atom in nine of ten, but about one magnetic run in fifty ended in another state."}, "notes": ["A learned potential took the relaxation's first steps, and DFT finished it. No distortion of lower symmetry was looked for, except any that an order of spins or orbitals brings, so the crystal may be unstable against one.", "The hull is built from a list of measured and predicted phases of these elements, in the same method. Most of those were relaxed by a learned potential and then loosely by DFT, which in a few left the potential's cell as it was.", "In our tests the cohesive energies of 22 transition metals missed by 0.4 eV per atom on average, and a compound carries its elements' errors in proportion.", "Without spin–orbit coupling, which lowers free atoms of Tl, Pb, Bi and Po, the cohesive energy is too high.", "The states at the Fermi level are averaged over about 0.1 eV.", "A label such as Mg1 counts that element's sites, in the structure's order.", "The formation energy is relative to hcp Mg, fcc Rh and rhombohedral Bi.", "Our list of phases has no other structure of this formula, so none was compared."], "structure": {"cell": {"a": 7.803, "b": 13.204, "c": 5.792, "beta": 99.6}, "sites": [["Mg", "8f", 0.1059, 0.1541, 0.0189], ["Mg", "8f", 0.233, 0.4439, 0.443], ["Rh", "4e", 0, 0.0009, 0.25], ["Bi", "4e", 0, 0.6496, 0.25]], "relaxed_in": "r²SCAN", "before_relaxation": {"source": "a calculated one from the Alexandria database", "space_group": "C2/c", "cell": {"a": 7.964, "b": 13.035, "c": 5.757, "beta": 103.64}, "sites": [["Mg", "8f", 0.1046, 0.1587, 0.0312], ["Mg", "8f", 0.2307, 0.4362, 0.4088], ["Rh", "4e", 0, 0.0021, 0.25], ["Bi", "4e", 0, 0.6411, 0.25]]}}, "values": {"formation_energy_eV_per_atom": -0.29, "energy_above_hull_meV_per_atom": 66, "cohesive_energy_eV_per_atom": 2.72, "band_gap_eV": 0.0, "states_at_fermi_level_per_eV_per_atom": 0.3, "unenhanced_sommerfeld_coefficient_mJ_per_K2_per_mol_of_atoms": 0.7, "density_g_per_cm3": 4.62, "volume_Å3_per_atom": 24.52, "magnetic_order": "none", "formation_energy_with_spin_orbit_eV_per_atom": -0.281, "band_gap_with_spin_orbit_eV": 0.0, "states_at_fermi_level_with_spin_orbit_per_eV_per_atom": 0.29, "dimensions_of_bonding": 3, "is_polar": false, "nearest_neighbours_Å": {"Mg–Rh": 2.61, "Mg–Bi": 3.01}, "neighbours": {"Mg1": "2 Rh at 2.62 and 2.63 Å (67° apart), 7 Mg at 3.04 to 3.42 Å and 2 Bi at 3.07 and 3.14 Å", "Mg2": "2 Rh at 2.61 and 2.63 Å (67° apart), 2 Bi at 3.01 and 3.36 Å and 6 Mg at 3.04 to 3.41 Å", "Rh": "8 Mg (2 at 2.61, 2 at 2.62 and 4 at 2.63 Å) and 2 Rh at 2.90 Å", "Bi": "8 Mg at 3.01 to 3.36 Å"}, "lowest_mixture_of_other_formulas": [{"formula": "Mg2Rh", "space_group": "I4/mmm", "share_of_atoms": 0.442, "formation_energy_eV_per_atom": -0.429, "structure_is_from": "the Materials Project"}, {"formula": "Mg3Bi2", "space_group": "Ia-3", "share_of_atoms": 0.417, "formation_energy_eV_per_atom": -0.324, "structure_is_from": "the Materials Project"}, {"formula": "Mg44Rh7", "space_group": "F-43m", "share_of_atoms": 0.142, "formation_energy_eV_per_atom": -0.228, "structure_is_from": "the Materials Project"}], "energy_above_that_mixture_meV_per_atom": 66}, "notes_on_the_results": {"notes": ["The values with spin–orbit coupling rest on a further run, with no atom moved. All the others leave it out. The coupling's change in the states at the Fermi level is only rough, above all near a band's edge, since its tetrahedra aren't corrected for the bands' curvature.", "No lower state came from starting with parallel or opposed spins.", "It has no gap, as the valence and conduction bands overlap, by at least 0.66 eV.", "With spin–orbit coupling it has no gap, as the valence and conduction bands overlap by at least 0.61 eV. Without it there is none, as they overlap by at least 0.66 eV. The two overlaps come from different k-points, so a change in them needn't all be the coupling's."]}, "run_times": {"relaxation_and_ground_state": ["The learned potential PET-MAD, first guess at the structure, which DFT may not use (12 atoms): 16 s on 4 vCPUs (AMD EPYC).", "r²SCAN single point, 5 runs (12 atoms): from 13 s (120 k-points, light settings) to 22 s (36 k-points, spin-polarised) on 4 vCPUs (AMD EPYC), summing to 81 s.", "r²SCAN single point, 8 runs: from 10 s (12 atoms, 120 k-points, spin-polarised, light settings) to 27 s (24 atoms, 80 k-points, spin-polarised, light settings) on 16 vCPUs (AMD EPYC), summing to 2.4 min.", "r²SCAN relaxation (12 atoms, 150 k-points, 7 steps): 20 s on 16 vCPUs (AMD EPYC).", "r²SCAN single point with band energies, 3 runs (12 atoms, 160 k-points): from 10 s (bands at 56 k-points) to 14 s (bands at 243 k-points) on 16 vCPUs (AMD EPYC), summing to 35 s.", "r²SCAN single point with density of states (12 atoms, 80 k-points, 640-point k-mesh for the density of states): 11 s on 16 vCPUs (AMD EPYC).", "r²SCAN+SOC single point with density of states (12 atoms, 80 k-points, 640-point k-mesh for the density of states): 36 s on 16 vCPUs (AMD EPYC).", "r²SCAN+SOC single point with band energies (12 atoms, 80 k-points, bands at 12 k-points): 15 s on 16 vCPUs (AMD EPYC).", "Together these used 76 vCPU-minutes."]}}